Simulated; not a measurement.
{"formula": "C17H17BrO3", "space_group": "P-1", "property": "Bader charges", "method": {"name": "r²SCAN+rVV10, with Bader's analysis of the density", "program": "our DFT code", "known_error": "In our tests on over 100 crystals, our DFT code's and VASP's mean charges of an element differed by 0.01 e in the median, and by about 0.3 e at most, in perchlorates, where our DFT code's match a calculation with all the electrons."}, "notes": ["Sites are numbered by element in the order of the structure's list, and are given only where an element's atoms differ by 0.05 e or more.", "A Bader charge is not an oxidation state: in a salt it's usually smaller, and in an alloy it also counts how the atoms share the space.", "Our own script averages the atoms' charges, and gives any maximum of the density on a bond between two like atoms of a non-metal or metalloid to those atoms.", "The remaining notes are on the crystal's structure and ground state.", "In a crystal of molecules, the gap in r²SCAN+rVV10 was typically 35 to 45% narrower than by G₀W₀ in our tests."], "values": {"mean_charges_e": {"C": 0.17, "H": 0.04, "O": -1.21, "Br": -0.09}, "charges_of_unlike_sites_e": {"C1": 1.64, "C2": 0.0, "C3": 0.46, "C4": -0.03, "C5": -0.02, "C6": 1.02, "C7": 0.01, "C8": -0.01, "C9": 0.01, "C10": -0.02, "C11": 0.03, "C12": 0.02, "C13": -0.05, "C14": -0.01, "C15": -0.13, "C16": 0.02, "C17": 0.03, "H1": 0.08, "H2": 0.04, "H3": 0.02, "H4": 0.08, "H5": 0.04, "H6": 0.04, "H7": 0.09, "H8": 0.03, "H9": 0.0, "H10": -0.01, "H11": 0.05, "H12": 0.03, "H13": 0.09, "H14": 0.1, "H15": 0.04, "H16": 0.02, "H17": 0.02, "O1": -1.22, "O2": -1.16, "O3": -1.23}, "mean_basin_volumes_Å3": {"C": 8.8, "H": 6.7, "O": 17.0, "Br": 35.5}}, "structure": {"cell": {"a": 6.549, "b": 7.128, "c": 15.894, "alpha": 81.59, "beta": 80.26, "gamma": 75.38}, "sites": [["C", "2i", -0.0025, 0.2725, 0.121], ["C", "2i", 0.0083, 0.3711, 0.4141], ["C", "2i", 0.0538, 0.6851, 0.7292], ["C", "2i", 0.0915, 0.2343, 0.3391], ["C", "2i", 0.1221, 0.1971, 0.9702], ["C", "2i", 0.1205, 0.0249, 0.375], ["C", "2i", 0.1599, 0.475, 0.7114], ["C", "2i", 0.1632, 0.2556, 0.0445], ["C", "2i", 0.1892, 0.4823, 0.6138], ["C", "2i", 0.2232, 0.4332, 0.396], ["C", "2i", 0.2765, 0.1739, 0.8987], ["C", "2i", 0.3117, 0.2864, 0.3288], ["C", "2i", 0.3306, 0.9639, 0.4111], ["C", "2i", 0.362, 0.2913, 0.0466], ["C", "2i", 0.4713, 0.2144, 0.9022], ["C", "2i", 0.4677, 0.0961, 0.3577], ["C", "2i", 0.484, 0.7272, 0.025], ["H", "2i", 0.0298, 0.8358, 0.0309], ["H", "2i", 0.0223, 0.7043, 0.5217], ["H", "2i", 0.0498, 0.3833, 0.7406], ["H", "2i", 0.1702, 0.7729, 0.7262], ["H", "2i", 0.2062, 0.339, 0.593], ["H", "2i", 0.2059, 0.5857, 0.3696], ["H", "2i", 0.2462, 0.1217, 0.8425], ["H", "2i", 0.3082, 0.4193, 0.7389], ["H", "2i", 0.3107, 0.4071, 0.4509], ["H", "2i", 0.3316, 0.5354, 0.5856], ["H", "2i", 0.293, 0.994, 0.4786], ["H", "2i", 0.3685, 0.3495, 0.2651], ["H", "2i", 0.3322, 0.6962, 0.0226], ["H", "2i", 0.3991, 0.3328, 0.104], ["H", "2i", 0.3993, 0.8077, 0.4106], ["H", "2i", 0.414, 0.8777, 0.6074], ["H", "2i", 0.4446, 0.9738, 0.6988], ["O", "2i", -0.0074, 0.9251, 0.3789], ["O", "2i", 0.0757, 0.308, 0.1882], ["O", "2i", 0.1828, 0.7459, 0.8767], ["Br", "2i", 0.3136, 0.8122, 0.195]], "relaxed_in": "r²SCAN+rVV10", "starting_structure": "a measured one from the Crystallography Open Database"}, "ground_state": {"method": "r²SCAN+rVV10", "program": "our DFT code", "energy_above_hull_meV_per_atom": 198, "magnetic_order": "none"}, "notes_on_the_results": {"notes": ["The remaining notes are on the crystal's structure and ground state.", "Its volume ends 7% smaller than in the measured structure from which it began. The calculation leaves out thermal and zero-point expansion."]}, "run_times": {"this_property": ["Our DFT code, r²SCAN+rVV10 single point with Bader charges (76 atoms, 60 k-points): 66 s on 16 vCPUs (Intel Xeon)."]}}